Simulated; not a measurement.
{"material": "amorphous SiO₂/largely crystalline HfO₂ with an oxide layer of 50% Ge and 50% Ho", "family": "dipole layers between amorphous silica and largely crystalline hafnia", "design": {"dopant": "Ho", "codopant": "Ge", "share": 50}, "added_cations_1e14_per_cm2": {"Ge": 3.63, "Ho": 3.63}, "method": "Learned potentials made this structure. NEP89 quenched the two films, and PET-MAD relaxed them, and then, with every mass set to 25 u, melted the middle of the stack at 5000 K, held it at 3200 K for 4.5 ps, cooled it to 1400 K in 9 ps and then to 100 K, and relaxed it. r²SCAN in our DFT code at 500 eV (PAW, Γ point, dipole correction) then relaxed it for up to 12 steps, towards 0.12 eV/Å. Atoms tagged 0 stayed where the potentials put them, and those tagged 2 moved as one body. The undoped stacks' and crystalline oxides' values were calculated beforehand in our DFT code, with the same PAW files. A threshold shift is the vacuum step of a blank, which is the same stack with a layer of HfO₂, less this stack's. The learned potential is poor for open 4f shells, so it melted Y in place of Ho, and only the DFT relaxation tells the two apart. There Ho is trivalent, with its 4f electrons held in the core, so their levels are left out of the gap.", "check_against_measurements": "This method missed its check: for six elements, differences between mean shifts were 0.32 V off, where 0.25 was allowed and predicting no change gives 0.44. That supports a large change's direction, and not its size. The other quantities are unchecked. No measured shift was compared for Ge. No measured shift was compared for Ho.", "limits": "There is no silicon channel, gate metal or fixed charge, and the layer was put at the interface by hand. The potentials have no explicit long-range electrostatics. PET-MAD's energies favour large dipoles more than r²SCAN's do, so it probably exaggerates differences between layers. The slab's free faces can set its gap. The melt's height is fixed by an assumed volume for each oxide, which the added thickness mostly repeats.", "note": "This is one small glass. Its step scatters from glass to glass by 0.6 to 1.2 V, depending on the layer, so only the mean of many is a prediction. A state's shares are as our DFT code divides it among the atoms, and another division would give other shares.", "caution": "Some of these results are doubtful; see the notes after them.", "zero_of_the_shifts": "The blank only adds HfO₂ to HfO₂, which should shift nothing, yet its vacuum step lies 0.26 ± 0.05 V from that of the stack with no layer, for an unknown cause. So the zero of these shifts is unsure by about that much, and those from the blank were mostly more negative than the measured ones. This layer's mean shift is negative from the blank and positive from the stack with no layer, so the calculation doesn't show which way it moves a threshold.", "threshold_shift_of_all_cells_V": {"mean": -0.225, "standard_error": 0.069, "cells": 126, "mean_from_the_stack_with_no_layer": 0.033}, "r2SCAN": {"vacuum_step_hafnia_less_silica_eV": -1.256, "slab_gap_eV": 4.261, "highest_filled_state_shares": {"O": 0.95, "Si": 0.0, "Hf": 0.04, "Ho": 0.0, "Ge": 0.0}, "lowest_empty_state_shares": {"O": 0.51, "Si": 0.02, "Hf": 0.14, "Ho": 0.23, "Ge": 0.11}, "threshold_shift_V": 0.24, "largest_force_left_eV_per_angstrom": 0.116, "dopants": {"Ge": {"effective_coordination_number": 3.95, "oxygen_bond_angstrom": 1.747, "share_of_its_oxygens_on_Si": 0.44, "share_of_its_oxygens_on_Hf": 0.31}, "Ho": {"effective_coordination_number": 4.66, "oxygen_bond_angstrom": 2.224, "share_of_its_oxygens_on_Si": 0.18, "share_of_its_oxygens_on_Hf": 0.59}}, "Si_O_Si_bridges": 43, "oxygens_on_one_Si": 10, "O_O_bonds": 0}, "structure_from_the_learned_potentials": {"cell_angstrom": [10.5, 10.5, 29.0], "elements": "O Si O O O Si Si Si Si O O Si O O O O Si O O O O O O Si O Si O O O O O Si O O O O Si O O Si O O Si O Si Si O O O Si Si Si Si O Si Si O Si O O O Si Si O O O O O O O O O O Hf O O O Hf Hf Hf O O O Hf O O O O Hf Hf Hf Hf O Hf Hf O O O O O Hf Hf O O O Hf Hf Hf O O O O O O O Hf O O O O O O O Hf O O Hf Hf Hf O O Hf O O O O Hf O O O O O O Hf O Ho Ho O Ge Ge O O O O Ge Ho Ho O Ge O O O O O O O", "tags": "1001110111111100000110001101011101111010101110000101000111010000011100012222111221212111111121221122212122212222111211122112121221112211221122121111111111111111111111", "positions_angstrom": [[6.212, 0.143, 10.387], [4.524, 10.298, 5.748], [1.972, 4.996, 6.294], [3.776, 0.131, 9.903], [3.922, 4.926, 10.844], [6.778, 1.856, 12.853], [3.104, 3.962, 6.865], [1.28, 9.907, 11.257], [6.024, 9.015, 10.633], [1.051, 8.849, 10.021], [10.497, 10.064, 12.238], [0.924, 2.44, 11.113], [5.297, 1.651, 12.108], [7.472, 2.451, 9.735], [4.598, 0.019, 7.386], [3.506, 0.895, 5.085], [0.924, 6.164, 6.76], [7.426, 4.479, 6.142], [9.435, 8.549, 8.458], [2.561, 9.47, 12.121], [7.336, 8.103, 10.805], [1.912, 10.171, 6.69], [0.801, 6.593, 8.329], [9.848, 1.529, 6.093], [1.485, 0.954, 10.828], [8.48, 7.383, 11.711], [3.828, 8.836, 5.524], [8.015, 1.225, 12.006], [4.62, 3.964, 6.198], [5.402, 0.448, 16.331], [5.579, 5.559, 12.875], [0.041, 7.726, 9.346], [3.237, 8.404, 8.043], [6.844, 1.194, 14.318], [8.12, 5.989, 12.48], [5.103, 8.786, 11.957], [4.922, 1.171, 10.566], [7.57, 10.186, 7.342], [0.867, 2.907, 12.687], [2.565, 8.672, 6.569], [9.894, 2.494, 10.599], [9.697, 3.078, 6.499], [1.416, 3.855, 13.902], [8.572, 8.348, 13.044], [6.928, 4.922, 12.242], [2.15, 1.126, 5.968], [9.974, 0.565, 7.406], [9.91, 5.659, 6.376], [6.497, 2.114, 6.729], [3.402, 3.834, 9.797], [7.138, 0.727, 6.158], [8.571, 1.56, 10.529], [8.919, 4.444, 6.847], [8.658, 4.427, 8.466], [4.135, 9.626, 8.671], [7.34, 4.012, 9.327], [5.291, 8.616, 9.263], [3.682, 8.483, 12.69], [6.092, 4.233, 8.344], [1.896, 3.407, 10.258], [2.488, 2.455, 6.864], [8.942, 10.105, 8.224], [6.124, 3.7, 6.8], [1.508, 7.546, 6.086], [8.492, 1.073, 5.313], [6.954, 4.843, 10.629], [8.864, 0.2, 9.72], [9.739, 7.131, 10.675], [3.309, 4.565, 8.33], [6.03, 0.002, 5.212], [0.724, 1.404, 5.236], [4.429, 2.543, 9.834], [3.656, 2.72, 22.097], [5.406, 3.837, 22.378], [0.159, 5.247, 21.896], [5.399, 5.208, 23.847], [8.97, 6.556, 19.913], [7.149, 0.364, 19.725], [7.283, 5.224, 19.696], [7.159, 1.254, 23.488], [7.156, 10.497, 21.906], [7.666, 4.274, 18.044], [1.905, 10.458, 23.86], [6.803, 2.078, 16.175], [7.153, 7.971, 22.089], [5.415, 1.354, 20.081], [1.952, 9.339, 20.216], [3.46, 1.734, 17.95], [1.893, 8.029, 18.6], [3.744, 0.413, 19.878], [0.118, 5.426, 19.743], [1.835, 2.829, 18.635], [3.644, 5.248, 21.896], [8.958, 2.792, 18.344], [8.91, 3.836, 22.381], [8.903, 5.21, 23.848], [3.674, 9.648, 18.155], [5.376, 4.553, 20.145], [8.911, 10.458, 23.858], [5.406, 10.458, 23.861], [5.404, 9.088, 22.388], [3.545, 5.34, 19.754], [3.653, 10.496, 21.904], [3.921, 7.073, 18.807], [0.158, 2.721, 22.099], [3.65, 6.499, 23.482], [1.906, 3.838, 22.385], [0.168, 0.168, 19.768], [0.158, 10.498, 21.9], [0.152, 7.972, 22.092], [5.41, 2.401, 23.907], [1.898, 7.651, 23.911], [8.96, 4.023, 20.257], [0.206, 6.791, 18.064], [5.336, 8.128, 16.392], [3.657, 1.251, 23.488], [8.717, 7.796, 16.432], [7.256, 9.46, 18.026], [7.192, 1.628, 18.128], [1.909, 2.4, 23.915], [5.404, 7.648, 23.91], [8.878, 2.356, 16.298], [8.986, 1.357, 19.875], [7.151, 6.501, 23.477], [1.912, 4.044, 20.276], [7.149, 5.247, 21.892], [5.461, 8.285, 18.442], [8.904, 9.089, 22.384], [0.158, 1.25, 23.488], [1.92, 1.391, 20.068], [2.31, 7.682, 16.58], [8.903, 8.024, 18.499], [7.16, 2.722, 22.094], [8.9, 7.651, 23.908], [5.426, 9.326, 20.187], [3.069, 4.405, 18.009], [1.902, 9.089, 22.385], [3.652, 7.972, 22.098], [1.81, 6.568, 19.999], [0.192, 4.028, 18.254], [1.903, 5.209, 23.858], [8.907, 2.401, 23.914], [8.864, 9.342, 20.184], [0.152, 6.503, 23.481], [3.142, 6.971, 12.462], [7.278, 9.242, 15.713], [0.298, 1.205, 15.827], [9.297, 10.258, 14.934], [3.885, 5.412, 12.511], [9.961, 9.233, 13.667], [5.614, 3.497, 15.884], [1.673, 2.936, 15.244], [2.294, 0.239, 15.88], [0.164, 9.263, 18.307], [3.797, 7.638, 15.611], [3.66, 4.086, 15.894], [0.227, 6.769, 15.759], [3.012, 4.202, 13.468], [3.716, 0.389, 16.795], [7.105, 3.463, 12.916], [3.897, 6.012, 15.136], [3.926, 8.756, 14.267], [0.651, 8.214, 14.322], [6.859, 6.963, 18.75], [0.608, 5.142, 14.365], [0.347, 1.483, 18.022]]}, "structure_after_r2SCAN": {"cell_angstrom": [10.5, 10.5, 29.0], "elements": "O Si O O O Si Si Si Si O O Si O O O O Si O O O O O O Si O Si O O O O O Si O O O O Si O O Si O O Si O Si Si O O O Si Si Si Si O Si Si O Si O O O Si Si O O O O O O O O O O Hf O O O Hf Hf Hf O O O Hf O O O O Hf Hf Hf Hf O Hf Hf O O O O O Hf Hf O O O Hf Hf Hf O O O O O O O Hf O O O O O O O Hf O O Hf Hf Hf O O Hf O O O O Hf O O O O O O Hf O Ho Ho O Ge Ge O O O O Ge Ho Ho O Ge O O O O O O O", "tags": "1001110111111100000110001101011101111010101110000101000111010000011100012222111221212111111121221122212122212222111211122112121221112211221122121111111111111111111111", "positions_angstrom": [[6.268, 0.146, 10.324], [4.524, 10.298, 5.748], [1.972, 4.996, 6.294], [3.82, 0.136, 9.902], [4.03, 4.949, 10.805], [6.873, 1.863, 12.786], [3.104, 3.962, 6.865], [1.333, 9.924, 11.148], [6.076, 9.02, 10.565], [1.11, 8.862, 9.925], [10.536, 10.047, 12.11], [0.972, 2.442, 11.061], [5.384, 1.654, 12.066], [7.496, 2.448, 9.694], [4.598, 0.019, 7.386], [3.506, 0.895, 5.085], [0.924, 6.164, 6.76], [7.426, 4.479, 6.142], [9.435, 8.549, 8.458], [2.602, 9.51, 12.036], [7.386, 8.109, 10.776], [1.912, 10.171, 6.69], [0.801, 6.593, 8.329], [9.848, 1.529, 6.093], [1.506, 0.965, 10.702], [8.526, 7.399, 11.691], [3.828, 8.836, 5.524], [8.109, 1.252, 11.942], [4.62, 3.964, 6.198], [5.662, 0.386, 16.186], [5.669, 5.612, 12.801], [0.064, 7.739, 9.326], [3.237, 8.404, 8.043], [7.015, 1.133, 14.205], [8.209, 5.994, 12.456], [5.143, 8.8, 11.87], [4.985, 1.174, 10.531], [7.57, 10.186, 7.342], [0.94, 2.803, 12.664], [2.565, 8.672, 6.569], [9.95, 2.541, 10.532], [9.697, 3.078, 6.499], [1.538, 3.813, 13.81], [8.625, 8.37, 13.028], [7.008, 4.936, 12.215], [2.15, 1.126, 5.968], [9.974, 0.565, 7.406], [9.91, 5.659, 6.376], [6.497, 2.114, 6.729], [3.46, 3.853, 9.795], [7.138, 0.727, 6.158], [8.638, 1.594, 10.47], [8.919, 4.444, 6.847], [8.658, 4.427, 8.466], [4.135, 9.626, 8.671], [7.348, 4.01, 9.31], [5.325, 8.62, 9.207], [3.718, 8.508, 12.586], [6.092, 4.233, 8.344], [1.96, 3.447, 10.286], [2.488, 2.455, 6.864], [8.942, 10.105, 8.224], [6.124, 3.7, 6.8], [1.508, 7.546, 6.086], [8.492, 1.073, 5.313], [7.026, 4.857, 10.607], [8.909, 0.211, 9.707], [9.803, 7.172, 10.683], [3.309, 4.565, 8.33], [6.03, 0.002, 5.212], [0.724, 1.404, 5.236], [4.465, 2.543, 9.813], [3.944, 2.7, 21.848], [5.694, 3.816, 22.129], [0.447, 5.227, 21.648], [5.687, 5.187, 23.598], [9.245, 6.535, 19.701], [7.414, 0.339, 19.497], [7.558, 5.216, 19.453], [7.447, 1.234, 23.239], [7.445, 10.477, 21.657], [7.934, 4.271, 17.799], [2.193, 10.437, 23.611], [7.017, 2.071, 16.024], [7.441, 7.951, 21.84], [5.67, 1.323, 19.85], [2.242, 9.326, 19.976], [3.719, 1.712, 17.694], [2.16, 8.003, 18.386], [4.004, 0.386, 19.635], [0.396, 5.406, 19.508], [2.098, 2.815, 18.376], [3.932, 5.227, 21.648], [9.225, 2.777, 18.124], [9.198, 3.815, 22.132], [9.191, 5.19, 23.599], [3.908, 9.605, 17.904], [5.661, 4.536, 19.9], [9.199, 10.438, 23.609], [5.694, 10.438, 23.612], [5.692, 9.068, 22.139], [3.832, 5.31, 19.503], [3.941, 10.476, 21.655], [4.214, 7.041, 18.573], [0.446, 2.7, 21.85], [3.938, 6.478, 23.233], [2.195, 3.818, 22.136], [0.442, 0.155, 19.523], [0.446, 10.478, 21.651], [0.44, 7.952, 21.843], [5.698, 2.38, 23.659], [2.187, 7.631, 23.663], [9.235, 4.003, 20.01], [0.458, 6.779, 17.865], [5.589, 8.047, 16.14], [3.946, 1.231, 23.239], [8.975, 7.764, 16.221], [7.526, 9.449, 17.776], [7.436, 1.647, 17.956], [2.197, 2.38, 23.666], [5.692, 7.628, 23.661], [9.108, 2.316, 16.094], [9.262, 1.329, 19.644], [7.439, 6.481, 23.228], [2.202, 4.016, 20.021], [7.437, 5.226, 21.644], [5.734, 8.264, 18.194], [9.192, 9.068, 22.135], [0.446, 1.229, 23.239], [2.187, 1.378, 19.816], [2.533, 7.616, 16.379], [9.167, 7.998, 18.287], [7.448, 2.701, 21.845], [9.188, 7.63, 23.66], [5.697, 9.304, 19.933], [3.346, 4.385, 17.758], [2.19, 9.068, 22.136], [3.94, 7.951, 21.849], [2.098, 6.539, 19.765], [0.461, 4.016, 18.014], [2.191, 5.188, 23.61], [9.196, 2.381, 23.666], [9.139, 9.32, 19.944], [0.44, 6.482, 23.233], [3.184, 6.999, 12.341], [7.527, 9.212, 15.51], [0.509, 1.18, 15.626], [9.499, 10.238, 14.823], [3.967, 5.462, 12.47], [10.101, 9.196, 13.553], [5.814, 3.464, 15.67], [1.855, 2.935, 15.166], [2.511, 0.251, 15.66], [0.441, 9.248, 18.071], [4.016, 7.587, 15.42], [3.869, 4.052, 15.671], [0.434, 6.736, 15.597], [3.109, 4.161, 13.325], [3.953, 0.355, 16.551], [7.173, 3.474, 12.883], [4.046, 5.976, 14.863], [4.002, 8.778, 14.151], [0.805, 8.15, 14.117], [7.14, 6.961, 18.532], [0.718, 5.099, 14.231], [0.597, 1.466, 17.789]]}, "notes_on_the_results": {"known_limit": "Where our DFT code holds a lanthanide's 4f shell in the core, it uses pslibrary's PAW files with an added f projector. That projector was set by agreement with VASP, so a repeat in VASP isn't wholly independent. "}, "run_times": ["melt and quench of 2 cells with the learned potential PET-MAD, 64 runs (166 atoms): 2,345 to 5,804 s each on 4 vCPUs (AMD EPYC, Intel Xeon).", "r²SCAN relaxation in our DFT code, 127 runs (166 atoms): 104 to 1,293 s each on 16 vCPUs (AMD EPYC, Intel Xeon).", "HSE06 single point in our DFT code, 4 runs (166 atoms): 643 to 992 s each on 16 vCPUs (AMD EPYC)."]}